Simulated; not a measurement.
{"formula": "NiP2O7", "space_group": "P2_1", "property": "spin–orbit splittings at the band edges", "method": {"name": "r²SCAN with spin–orbit coupling", "program": "dft", "known_error": "In our tests on 11 semiconductors with no atom heavier than tellurium, r²SCAN's split-off energies were typically 5% under the measured ones (in Carrier and Wei, arXiv:cond-mat/0403409), while its gaps are usually too narrow, and its spin splittings have had only one test against measurement (Sakano et al., arXiv:1205.3005)."}, "notes": ["The bands, and so the gap, were made self-consistent with spin–orbit coupling, with no atom moved.", "Coordinates of k are in the reciprocal axes of the conventional cell.", "The remaining notes are on the crystal's structure and ground state.", "In a compound of low-spin Fe, Co or Ni without moments, the gap in r²SCAN+U can be too wide as well as too narrow."], "caution": "The crystal's structure or ground state is in some doubt; see the notes after the results.", "structure": {"cell": {"a": 4.621, "b": 7.582, "c": 6.729, "beta": 105.83}, "sites": [["Ni", "2a", 0.2213, 0, 0.2282], ["P", "2a", 0.2255, 0.7323, 0.6005], ["P", "2a", 0.3892, 0.3213, 0.008], ["O", "2a", -0.0584, 0.6932, 0.6678], ["O", "2a", 0.1497, 0.4623, 0.9625], ["O", "2a", 0.1103, 0.8353, 0.4013], ["O", "2a", 0.2825, 0.1308, 0.0108], ["O", "2a", 0.4238, 0.8679, 0.7619], ["O", "2a", 0.4122, 0.5672, 0.5885], ["O", "2a", 0.4019, 0.8119, 0.1335]], "relaxed_in": "r²SCAN+U (U = 2.4 eV on Ni)", "starting_structure": "a calculated one from the Alexandria database"}, "values": {"r²SCAN_gap_without_the_coupling_eV": 0.92, "r²SCAN_gap_with_the_coupling_eV": 0.91, "valence_top_at": "Γ", "conduction_bottom_at": "near k = (0.23, 0, 0.21)", "valence_spin_splitting_meV": 0, "valence_spin_splitting_coefficient_α_eV_Å": "under 0.05", "conduction_spin_splitting_meV": 8}, "ground_state": {"method": "r²SCAN+U", "program": "dft", "energy_above_hull_meV_per_atom": 193, "magnetic_order": "none"}, "notes_on_the_results": {"notes": ["Without the coupling, neither edge is a threefold level that lies clear of the other bands, so no split-off energy is given.", "Spins at the valence edge: the band's two branches lie within 1 meV of each other. Near Γ they have no splitting that is linear in k, or one with a coefficient under 0.05 eV Å. The fit gives about 0.023, which is too small to be resolved here.", "Spins at the conduction edge: the band's two branches lie 7.9 meV apart. The edge is a valley away from the k-points at which time reversal makes them meet, so it has no linear coefficient.", "The remaining notes are on the crystal's structure and ground state.", "The crystal's relaxation moved far from the starting structure."]}, "run_times": {"this_property": ["r²SCAN single point (20 atoms, 40 k-points): 15 s on 4 vCPUs (AMD EPYC).", "r²SCAN single point (20 atoms, 192 k-points): 12 s on 16 vCPUs (AMD EPYC).", "r²SCAN single point with band energies, 3 runs (20 atoms, 96 k-points): from 12 s (bands at 30 k-points) to 23 s (bands at 175 k-points) on 16 vCPUs (AMD EPYC), summing to 49 s.", "r²SCAN+SOC single point with band energies (20 atoms, 60 k-points, with a search for the band edges over many further k-points): 54 s on 16 vCPUs (AMD EPYC).", "Together these used 32 vCPU-minutes."]}}